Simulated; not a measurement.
{"case": "Se in place of Si at the interface of NiSi(001) on Si(001)", "method": "The results below are calculated by density functional theory, and not measured. Each follows the name of its functional. The learned potential PET-MAD relaxed 308 starting structures. From its lowest, undistorted sites and displacements of the best, r²SCAN in our DFT code (PAW, 500 eV, Gaussian smearing of 0.1 eV) relaxed 32 to 0.02 eV/Å on a shifted 3×2 k-mesh, and gave the listed sites' values on 5×4. The slab has a dipole correction. Its two ends are held, at the distance that PET-MAD's relaxation or else the clean cell gave, unless r²SCAN's stress across it was over 0.3 GPa and so reset that. HSE06, also in our DFT code, ran on the whole cell at r²SCAN's structures. Its value is its difference from r²SCAN on 3×2, added to r²SCAN's. Taking that on 2×2 instead moves the energies and shifts that are given by up to 0.02 eV. For 5 of HSE06's sites our DFT code warned that a state with a gap or unpaired electrons might lie lower, which wasn't pursued. Band edges are the bulk crystal's in the same functional, placed in the cell by the potential at its atoms. For the lower density, only each region's lowest site, and any undistorted rival of a distorted one, were relaxed again by r²SCAN in a wider cell, with spin where they had it and values on 2×3. The meshes leave a change of under about 0.03 eV between the densities unresolved. A site has spin only where a moment is given. Nothing has spin–orbit coupling.", "check_against_measurements": "This method failed its check against measurements: r²SCAN missed 14 segregation and partition energies at silicides and germanides by 0.46 eV (root mean square), against 0.28 eV for guessing zero, though nearly all of those rest on one study each and about half weren't at equilibrium. Its shifts at the lowest site missed 22 measured changes in the effective barrier, mostly at unknown densities of dopant, by 0.26 eV, against 0.29 eV for guessing no change, and had the right sign for only 11 of the 15 that were 0.1 eV or more. No measurement tested the segregation energy from the semiconductor's interior, which site is lowest, the barriers themselves, or any value in HSE06 or at the lower density.", "numerical_checks": "In 24 cases at contacts, r²SCAN single points in VASP came within 0.08 eV of our DFT code's for one segregation energy each and any shift, and a finer k-mesh moved those by up to 0.04 eV. A longer search found no lower site for that energy but for a form of Se in Si that only a dense sheet can take. A slab thinner by a fifth moved four dopants' energies at one contact by up to 0.07 eV from the semiconductor's interior and 0.13 eV from the metal's.", "limits": "This is one ordered interface at 0 K, with one dopant atom in each cell. It has no steps, dislocations, vacancies, clusters or second phases, which can dominate a real sample, and nothing tests whether so much of the dopant would dissolve.", "interface": "Calculated figures here are r²SCAN's, unless another method is named. NiSi (MnP type, space group Pnma, with a = 5.11, b = 3.35 and c = 5.57 Å before straining) is laid with its (001) face on Si(001), and its [2 1 0] direction along the semiconductor's [0 1 0]. The semiconductor has r²SCAN's own lattice, and the contact is strained to fit it, by +1.3% along that direction and +2.7% across it, with a shear strain of 0.5%. That leaves it under a mean tension of 3.5 GPa, which a relaxed film lacks. That stress lowers a dopant's energy inside the contact by about 0.11 eV for each 5 Å³ that it adds, and does the opposite for one that shrinks the crystal. This orientation was picked because it fits a small cell, and needn't be the one in which a real film grows. The Si ends in a plane of 5 Si (a whole one has 6), with 1 bond between those atoms. The next plane has 1 Ni, and the one over it 6 Si. At the interface, 1 Si and 1 Ni lie off the contact's own sites, and are counted with it. The bonds from the semiconductor to the contact, up to 1.2 times the sum of the covalent radii, are 8 Si–Ni of 2.30 to 2.79 Å and 7 Si–Si of 2.32 to 2.61 Å. The slab has 30 Å of the semiconductor under 17 Å of the contact. The contact's far face is held on the strained crystal's sites, and is bare. Hydrogen closes every bond of the semiconductor's far face. The learned potential PET-MAD searched over where each crystal ends and how the two lie, with single atoms of Ni and Si added or removed, and r²SCAN relaxed 10 of its lowest structures. The lowest of those was taken. Short anneals with that potential then found no lower arrangement of the same atoms, and in r²SCAN another is only 0.07 eV higher. The search may have missed a lower structure, and kept only abrupt ones, so any mixing or further reaction of the two crystals is left out. The structure wasn't compared with a measured one.", "definitions": "The segregation energy is that of the cell with Se on the lowest site found at the interface, less that with it on the lowest found in one side's interior, both in place of Si. It is negative where the dopant prefers the interface, which reaches from about 3.4 Å under the boundary to 3.7 Å over it. The boundary is the height at which Si, below, meets NiSi. The energies in sites count from that lowest site at the interface. Every cell is neutral and has one dopant, so in an interior too the dopants form a sheet. Its carriers can pass to the other side, 1 to 2 nm away, so that reference isn't a bulk crystal's at a set Fermi level. The shift is the doped cell's barrier for electrons less the clean cell's, from the electrostatic potential at the deep atoms of each side, so that it includes any band bending in the first 1 to 2 nm. The barrier for holes changes by as much the other way. A barrier lies between the Fermi level and a band edge of bulk Si, and is negative where the Fermi level is in that band. Se was also tried in place of Ni or as an interstitial, with DFT only where the potential put that near the lowest. Sites that replace different atoms are compared at the chemical potentials that the crystals Si and NiSi set.", "warnings": ["In r²SCAN the fit leaves NiSi under a mean tension of 3.5 GPa, which can move a misfitting dopant's energy there by tenths of an eV from a relaxed film's.", "Some of these results are doubtful; see the notes after them."], "dopant_density_in_1e14_per_cm2": 1.12, "segregation_energy_eV": {"from the interior of Si": {"r2SCAN": -1.94, "HSE06": -2.13}, "from the interior of NiSi": {"r2SCAN": -1.84, "HSE06": -1.88}}, "electron_barrier_shift_eV": {"r2SCAN": -0.13, "HSE06": -0.16}, "lowest_site_at_the_interface": {"relaxed_in": "r2SCAN", "place": "the first atomic layer of Si", "sort": "in place of Si", "height_over_the_boundary_A": -0.1, "neighbours": "3 Si at 2.34 to 2.78 Å and 1 Ni at 2.57 Å", "replaces_atom": 120}, "partition_energy_eV": {"inside NiSi less inside Si": {"r2SCAN": -0.09, "HSE06": -0.25}}, "barriers_eV": {"r2SCAN": {"clean": {"for electrons": 0.67, "for holes": 0.11}, "doped": {"for electrons": 0.54, "for holes": 0.24}}, "HSE06": {"clean": {"for electrons": 0.9, "for holes": 0.25}, "doped": {"for electrons": 0.74, "for holes": 0.41}}}, "at_a_lower_density_in_r2SCAN": {"dopant_density_in_1e14_per_cm2": 0.56, "segregation_energy_eV": {"from the interior of Si": -1.86, "from the interior of NiSi": -1.9}, "electron_barrier_shift_eV": -0.06, "neighbours_at_the_interface": "3 Si at 2.34 to 2.78 Å and 1 Ni at 2.56 Å"}, "sites": [{"relaxed_in": "r2SCAN", "place": "the interior of Si", "sort": "in place of Si", "height_over_the_boundary_A": -13.6, "neighbours": "4 Si at 2.54 to 2.55 Å", "replaces_atom": 74, "counts_as_the_interface": false, "energy_eV": {"r2SCAN": 1.94, "HSE06": 2.13}, "raises_the_upper_ends_levels_against_the_lowers_by_eV": {"r2SCAN": 0.65}}, {"relaxed_in": "r2SCAN", "place": "the seventh atomic layer of Si", "sort": "in place of Si", "height_over_the_boundary_A": -8.2, "neighbours": "4 Si at 2.50 to 2.55 Å", "replaces_atom": 87, "counts_as_the_interface": false, "energy_eV": {"r2SCAN": 1.8}, "raises_the_upper_ends_levels_against_the_lowers_by_eV": {"r2SCAN": 0.64}}, {"relaxed_in": "r2SCAN", "place": "the third atomic layer of Si", "sort": "in place of Si", "height_over_the_boundary_A": -2.9, "neighbours": "3 Si at 2.38 to 2.44 Å", "replaces_atom": 142, "largest_move_of_another_atom_A": 1.2, "counts_as_the_interface": true, "energy_eV": {"r2SCAN": 0.36, "HSE06": 0.36}, "electron_barrier_shift_eV": {"r2SCAN": -0.54, "HSE06": -0.64}}, {"relaxed_in": "r2SCAN", "place": "the second atomic layer of Si", "sort": "in place of Si", "height_over_the_boundary_A": -1.6, "neighbours": "3 Si at 2.40 to 2.46 Å", "replaces_atom": 119, "largest_move_of_another_atom_A": 0.8, "counts_as_the_interface": true, "energy_eV": {"r2SCAN": 0.02, "HSE06": 0.05}, "electron_barrier_shift_eV": {"r2SCAN": -0.25, "HSE06": -0.3}}, {"relaxed_in": "r2SCAN", "place": "the second atomic layer of Si", "sort": "in place of Si", "height_over_the_boundary_A": -1.4, "neighbours": "2 Si at 2.39 to 2.40 Å and 1 Ni at 2.43 Å", "replaces_atom": 149, "largest_move_of_another_atom_A": 1.2, "counts_as_the_interface": true, "energy_eV": {"r2SCAN": 0.06}, "electron_barrier_shift_eV": {"r2SCAN": -0.38}}, {"relaxed_in": "r2SCAN", "place": "the first atomic layer of Si", "sort": "in place of Si", "height_over_the_boundary_A": -0.3, "neighbours": "3 Si at 2.35 to 2.54 Å", "replaces_atom": 138, "moved_off_that_site_A": 0.5, "counts_as_the_interface": true, "energy_eV": {"r2SCAN": 0.04}, "electron_barrier_shift_eV": {"r2SCAN": -0.17}}, {"relaxed_in": "r2SCAN", "place": "the first atomic layer of Si", "sort": "in place of Si", "height_over_the_boundary_A": -0.1, "neighbours": "3 Si at 2.34 to 2.78 Å and 1 Ni at 2.57 Å", "replaces_atom": 120, "counts_as_the_interface": true, "energy_eV": {"r2SCAN": 0.0, "HSE06": 0.0}, "electron_barrier_shift_eV": {"r2SCAN": -0.13, "HSE06": -0.16}}, {"relaxed_in": "r2SCAN", "place": "the interior of NiSi", "sort": "in place of Si", "height_over_the_boundary_A": 8.6, "neighbours": "6 Ni at 2.29 to 2.48 Å", "replaces_atom": 227, "counts_as_the_interface": false, "energy_eV": {"r2SCAN": 1.84, "HSE06": 1.88}}, {"relaxed_in": "r2SCAN", "place": "the interior of NiSi", "sort": "in place of Si", "height_over_the_boundary_A": 8.6, "neighbours": "6 Ni at 2.29 to 2.47 Å", "replaces_atom": 259, "counts_as_the_interface": false, "energy_eV": {"r2SCAN": 1.88}}], "change_in_an_electrons_potential_energy": {"about": "In r²SCAN, with the dopant on that lowest site: the median over the other atoms in slices of 4 Å, against the deep atoms of Si.", "height_over_the_boundary_A": [-29, -26, -22, -18, -14, -10, -5, -2, 2, 6, 10, 14, 16], "eV": [0.0, 0.0, 0.0, 0.0, 0.0, -0.01, -0.01, 0.0, 0.12, 0.13, 0.13, 0.13, 0.13]}, "structures": {"about": "Cartesian positions in Å, both relaxed in r²SCAN. The doped one has the lowest site at the interface, and began from PET-MAD's relaxed structure. Atoms count from 1.", "cell": [[3.8496, 7.6993, 0.0], [-7.6993, 7.6993, 0.0], [0.0, 0.0, 60.9708]], "boundary_z": 37.75, "held_atoms": [1, 2, 9, 10, 17, 18, 25, 26, 33, 34, 41, 42, 49, 50, 51, 52, 53, 54, 55, 56, 57, 58, 59, 60, 204, 205, 206, 207, 220, 221, 222, 223, 236, 237, 238, 239, 252, 253, 254, 255, 268, 269, 270, 271], "clean": ["Si 3.535 7.681 7.873", "Si 0.033 1.907 9.158", "Si -5.745 5.756 10.518", "Si -5.783 7.681 11.877", "Si -0.008 11.530 13.237", "Si -3.854 5.755 14.597", "Si 1.920 9.605 15.958", "Si -1.929 3.830 17.319", "Si -0.315 3.832 7.873", "Si 0.033 5.756 9.159", "Si -5.746 9.605 10.518", "Si 1.917 3.831 11.877", "Si -3.858 7.680 13.237", "Si -3.854 9.605 14.598", "Si -1.929 5.755 15.958", "Si -1.929 7.679 17.318", "Si -0.315 7.681 7.873", "Si 0.033 9.606 9.159", "Si 1.954 5.756 10.518", "Si 1.917 7.681 11.877", "Si -3.858 11.530 13.237", "Si -3.854 13.454 14.597", "Si -1.929 9.605 15.958", "Si -1.929 11.529 17.319", "Si -0.315 11.531 7.873", "Si -3.817 5.756 9.159", "Si -1.896 1.906 10.518", "Si -1.933 3.831 11.877", "Si 3.842 7.680 13.237", "Si -0.005 1.906 14.597", "Si -1.930 13.454 15.958", "Si -5.779 7.679 17.318", "Si -4.165 7.681 7.873", "Si -3.817 9.606 9.159", "Si -1.896 5.756 10.518", "Si -1.933 7.681 11.877", "Si -0.008 3.831 13.237", "Si -0.005 5.755 14.597", "Si -5.779 9.605 15.958", "Si -5.779 11.529 17.319", "Si -4.164 11.531 7.873", "Si -3.816 13.456 9.159", "Si -1.896 9.605 10.518", "Si -1.933 11.530 11.877", "Si -0.008 7.680 13.237", "Si -0.005 9.605 14.598", "Si 1.920 5.755 15.958", "Si 1.920 7.679 17.318", "H 2.062 7.680 7.670", "H -7.448 7.681 6.500", "H 0.252 3.832 6.500", "H -1.788 3.831 7.670", "H -1.788 7.683 7.670", "H 0.252 7.680 6.501", "H -1.788 11.531 7.670", "H -3.599 3.832 6.500", "H -5.638 7.681 7.670", "H -3.597 7.682 6.500", "H -5.637 11.531 7.671", "H -3.597 11.531 6.501", "Si -3.854 15.378 18.679", "Si -0.004 1.904 20.039", "Si -1.928 13.454 21.402", "Si -5.778 7.680 22.763", "Si -0.003 11.527 24.118", "Si -3.856 5.751 25.477", "Si 1.924 9.603 26.849", "Si -1.931 3.830 28.212", "Si -3.853 15.369 29.562", "Si -0.005 3.830 18.680", "Si -0.004 5.755 20.040", "Si -5.779 9.603 21.399", "Si -5.778 11.527 22.759", "Si -3.853 7.681 24.125", "Si -3.852 9.607 25.487", "Si -1.932 5.746 26.836", "Si -1.925 7.673 28.185", "Si -0.009 3.836 29.577", "Si -0.004 7.679 18.678", "Si -0.004 9.603 20.039", "Si 1.921 5.755 21.402", "Si 1.921 7.679 22.764", "Si -3.852 11.526 24.119", "Si -3.852 13.449 25.479", "Si -1.923 9.611 26.846", "Si -1.925 11.536 28.213", "Si -0.003 7.657 29.543", "Si -0.004 11.529 18.680", "Si -3.854 5.755 20.040", "Si 1.921 9.602 21.400", "Si -1.928 3.829 22.758", "Si -3.853 15.379 24.125", "Si -0.003 1.907 25.485", "Si -1.929 13.452 26.841", "Si -5.780 7.679 28.197", "Si -0.003 11.531 29.582", "Si -3.854 7.679 18.678", "Si -3.854 9.603 20.039", "Si -1.929 5.756 21.401", "Si -1.928 7.680 22.763", "Si -0.004 3.827 24.118", "Si -0.004 5.748 25.481", "Si -5.779 9.610 26.848", "Si -5.777 11.531 28.218", "Si -3.848 7.685 29.541", "Si -3.854 11.529 18.680", "Si -3.853 13.454 20.041", "Si -1.929 9.602 21.399", "Si -1.928 11.526 22.758", "Si -0.003 7.679 24.126", "Si 0.000 9.606 25.484", "Si 1.923 5.744 26.839", "Si 1.926 7.666 28.195", "Si -3.847 11.535 29.580", "Si -0.022 1.896 30.914", "Si -5.741 5.768 32.292", "Si -5.772 7.706 33.649", "Si 0.009 11.466 35.071", "Si -4.063 5.712 36.398", "Si -1.727 1.905 37.974", "Si -0.002 5.762 30.946", "Si -5.784 9.593 32.247", "Si -5.773 11.502 33.606", "Si -3.907 7.696 35.088", "Si -3.691 9.689 36.354", "Si -2.002 5.783 37.556", "Si -0.018 9.568 30.900", "Si 1.926 5.772 32.310", "Si 1.911 7.706 33.685", "Si -3.771 11.503 34.866", "Si -3.848 13.397 36.214", "Si -2.267 7.785 38.707", "Si -3.834 5.784 30.920", "Si 1.890 9.587 32.263", "Si -1.997 3.822 33.589", "Si 0.010 0.012 35.015", "Si 0.012 1.956 36.363", "Si -2.168 13.195 37.837", "Si -3.844 9.594 30.916", "Si -1.930 5.791 32.313", "Si -1.928 7.685 33.750", "Si -0.072 3.782 34.877", "Si -0.032 5.691 36.228", "Si -5.747 10.341 37.471", "Si -3.840 13.460 30.950", "Si -1.921 9.555 32.285", "Si -1.840 11.497 33.589", "Si 0.027 7.764 35.120", "Si 0.037 9.645 36.636", "Si 1.928 5.040 37.331", "Ni -5.861 9.662 39.691", "Ni 0.779 4.334 40.373", "Si -3.802 9.717 38.960", "Si -4.628 11.447 40.749", "Ni -2.969 8.458 42.410", "Ni -4.143 10.689 43.003", "Si -5.232 9.022 41.822", "Si 1.263 3.597 43.589", "Ni -0.466 6.515 39.768", "Ni -1.244 9.086 40.318", "Si 1.891 6.129 39.381", "Si 0.825 8.195 40.809", "Ni 2.346 5.218 42.394", "Ni 1.210 7.523 43.044", "Si 0.089 5.824 41.917", "Si -1.030 8.241 43.635", "Ni -2.566 11.567 39.612", "Ni -3.786 13.638 40.447", "Si -0.415 10.983 39.132", "Si -5.179 5.426 40.746", "Ni 0.052 9.830 42.382", "Ni -1.050 12.223 43.012", "Si -2.165 10.650 41.739", "Si -3.324 12.884 43.521", "Ni 2.879 8.185 39.696", "Ni -2.376 2.676 40.278", "Si -6.408 7.429 39.241", "Si -0.033 2.162 40.918", "Ni -6.016 6.835 42.350", "Ni 0.485 1.402 43.096", "Si 3.219 7.462 41.904", "Si -1.842 2.031 43.618", "Ni -3.042 5.229 39.689", "Ni -4.279 7.652 40.189", "Si -1.078 4.114 39.054", "Si -2.252 6.872 41.066", "Ni -0.762 3.649 42.432", "Ni -1.870 5.993 43.142", "Si -2.930 4.332 41.829", "Si -4.090 6.748 43.606", "Ni -1.899 9.864 37.856", "Ni -5.660 9.812 45.120", "Ni 0.883 4.401 45.786", "Si -3.396 9.184 44.576", "Si -4.540 11.441 46.317", "Ni -2.997 8.345 47.832", "Ni -5.662 9.812 50.557", "Ni 0.883 4.413 51.214", "Ni -4.153 10.652 48.504", "Si -3.394 9.131 50.017", "Si -5.266 9.025 47.302", "Si 1.271 3.621 49.037", "Si -4.553 11.446 51.802", "Ni -3.007 8.348 53.259", "Ni -4.162 10.658 53.937", "Si -5.272 9.029 52.725", "Si 1.272 3.640 54.471", "Ni -0.269 6.713 45.117", "Ni -1.424 9.052 45.796", "Si 1.985 6.023 44.569", "Si 0.834 8.346 46.332", "Ni 2.389 5.254 47.828", "Ni -0.272 6.728 50.559", "Ni -1.425 9.032 51.223", "Ni 1.233 7.555 48.509", "Si 1.997 6.041 50.020", "Si 0.123 5.926 47.297", "Si -1.034 8.247 49.049", "Si 0.834 8.366 51.802", "Ni 2.382 5.269 53.259", "Ni 1.227 7.579 53.937", "Si 0.117 5.949 52.725", "Si -1.038 8.259 54.471", "Ni -2.580 11.380 45.085", "Ni -3.731 13.657 45.746", "Si -0.329 10.685 44.543", "Si -1.472 12.988 46.323", "Ni 0.073 9.875 47.836", "Ni -2.580 11.353 50.559", "Ni -3.732 13.654 51.218", "Ni -1.078 12.191 48.509", "Si -0.315 10.665 50.019", "Si -2.190 10.575 47.287", "Si -3.342 12.871 49.044", "Si -1.473 12.986 51.803", "Ni 0.073 9.888 53.259", "Ni -1.082 12.198 53.937", "Si -2.192 10.569 52.725", "Si -3.347 12.879 54.471", "Ni 2.803 8.238 45.111", "Ni -2.222 2.855 45.793", "Si -6.454 7.588 44.573", "Si 0.059 2.181 46.320", "Ni -6.080 6.805 47.826", "Ni 2.806 8.269 50.560", "Ni -2.194 2.874 51.222", "Ni 0.459 1.401 48.505", "Si -6.474 7.587 50.016", "Si 3.204 7.461 47.295", "Si -1.810 2.081 49.048", "Si 0.065 2.207 51.802", "Ni -6.087 6.809 53.259", "Ni 0.458 1.419 53.937", "Si 3.197 7.489 52.725", "Si -1.807 2.100 54.471", "Ni -3.364 5.193 45.120", "Ni -4.494 7.520 45.782", "Si -1.099 4.472 44.618", "Si -2.240 6.822 46.326", "Ni -0.705 3.707 47.825", "Ni -3.352 5.193 50.558", "Ni -4.503 7.495 51.216", "Ni -1.845 6.022 48.505", "Si -1.086 4.501 50.016", "Si -2.967 4.398 47.293", "Si -4.109 6.712 49.042", "Si -2.245 6.828 51.801", "Ni -0.697 3.729 53.259", "Ni -1.852 6.039 53.937", "Si -2.962 4.410 52.725", "Si -4.117 6.719 54.471"], "doped": ["Si 3.535 7.681 7.745", "Si 0.033 1.907 9.030", "Si -5.744 5.753 10.391", "Si -5.777 7.677 11.750", "Si -0.001 11.523 13.111", "Si -3.844 5.748 14.472", "Si 1.932 9.595 15.833", "Si -1.914 3.819 17.195", "Si -0.315 3.832 7.745", "Si 0.033 5.756 9.031", "Si -5.745 9.602 10.390", "Si 1.923 3.827 11.750", "Si -3.851 7.674 13.111", "Si -3.844 9.598 14.472", "Si -1.918 5.745 15.833", "Si -1.914 7.668 17.194", "Si -0.315 7.681 7.745", "Si 0.033 9.606 9.031", "Si 1.955 5.753 10.390", "Si 1.923 7.677 11.750", "Si -3.851 11.523 13.111", "Si -3.844 13.447 14.472", "Si -1.918 9.595 15.833", "Si -1.914 11.518 17.195", "Si -0.315 11.531 7.745", "Si -3.817 5.756 9.030", "Si -1.895 1.903 10.390", "Si -1.927 3.827 11.750", "Si 3.849 7.674 13.111", "Si 0.006 1.898 14.472", "Si -1.918 13.444 15.833", "Si -5.764 7.668 17.194", "Si -4.165 7.681 7.745", "Si -3.817 9.606 9.031", "Si -1.895 5.753 10.390", "Si -1.927 7.676 11.750", "Si -0.001 3.824 13.111", "Si 0.006 5.748 14.472", "Si -5.767 9.595 15.833", "Si -5.764 11.518 17.195", "Si -4.164 11.531 7.745", "Si -3.816 13.456 9.031", "Si -1.895 9.602 10.390", "Si -1.927 11.526 11.750", "Si -0.001 7.674 13.111", "Si 0.006 9.597 14.472", "Si 1.932 5.744 15.833", "Si 1.936 7.668 17.194", "H 2.062 7.680 7.542", "H -7.448 7.681 6.372", "H 0.252 3.832 6.372", "H -1.788 3.831 7.541", "H -1.788 7.683 7.542", "H 0.252 7.680 6.372", "H -1.788 11.531 7.542", "H -3.599 3.832 6.372", "H -5.638 7.681 7.542", "H -3.597 7.682 6.372", "H -5.637 11.531 7.543", "H -3.597 11.531 6.372", "Si -3.837 15.365 18.555", "Si 0.016 1.890 19.917", "Si -1.907 13.437 21.279", "Si -5.753 7.661 22.641", "Si 0.023 11.507 23.997", "Si -3.825 5.730 25.359", "Si 1.955 9.577 26.727", "Si -1.895 3.800 28.092", "Si -3.816 15.348 29.443", "Si 0.012 3.816 18.557", "Si 0.017 5.741 19.917", "Si -5.757 9.586 21.278", "Si -5.753 11.510 22.638", "Si -3.827 7.660 24.004", "Si -3.822 9.585 25.365", "Si -1.901 5.721 26.719", "Si -1.891 7.649 28.067", "Si 0.028 3.805 29.461", "Si 0.012 7.665 18.555", "Si 0.016 9.589 19.916", "Si 1.943 5.738 21.279", "Si 1.946 7.661 22.642", "Si -3.826 11.506 23.998", "Si -3.823 13.428 25.361", "Si -1.893 9.585 26.724", "Si -1.891 11.509 28.091", "Si 0.031 7.631 29.428", "Si 0.012 11.515 18.556", "Si -3.833 5.741 19.917", "Si 1.942 9.586 21.278", "Si -1.903 3.812 22.637", "Si -3.826 15.357 24.004", "Si 0.027 1.885 25.363", "Si -1.898 13.429 26.722", "Si -5.745 7.658 28.077", "Si 0.033 11.496 29.457", "Si -3.838 7.665 18.555", "Si -3.833 9.589 19.917", "Si -1.907 5.738 21.278", "Si -1.903 7.661 22.642", "Si 0.022 3.807 23.998", "Si 0.026 5.727 25.362", "Si -5.747 9.587 26.727", "Si -5.742 11.506 28.101", "Si -3.813 7.659 29.423", "Si -3.837 11.515 18.556", "Si -3.833 13.440 19.918", "Si -1.907 9.585 21.277", "Si -1.903 11.509 22.637", "Si 0.023 7.657 24.005", "Si 0.030 9.585 25.363", "Si 1.954 5.722 26.722", "Si 1.960 7.644 28.079", "Si -3.810 11.508 29.462", "Si 0.023 1.869 30.807", "Si -5.695 5.733 32.164", "Si -5.695 7.657 33.534", "Si 0.035 11.475 34.948", "Si -4.009 5.682 36.347", "Se -1.638 1.848 37.591", "Si 0.034 5.731 30.828", "Si -5.737 9.561 32.146", "Si -5.710 11.483 33.495", "Si -3.854 7.667 35.021", "Si -3.635 9.665 36.306", "Si -1.948 5.698 37.529", "Si 0.017 9.540 30.789", "Si 1.972 5.740 32.181", "Si 1.954 7.667 33.558", "Si -3.730 11.470 34.796", "Si -3.806 13.361 36.154", "Si -2.257 7.688 38.720", "Si -3.797 5.748 30.789", "Si 1.930 9.558 32.149", "Si -1.961 3.795 33.475", "Si 0.072 -0.081 34.860", "Si 0.167 1.903 36.096", "Si -2.128 13.208 37.792", "Si -3.805 9.567 30.803", "Si -1.901 5.758 32.189", "Si -1.907 7.645 33.632", "Si -0.018 3.795 34.740", "Si -0.003 5.655 36.165", "Si -5.715 10.312 37.417", "Si -3.797 13.437 30.824", "Si -1.885 9.527 32.179", "Si -1.821 11.475 33.479", "Si 0.059 7.685 34.978", "Si -0.101 9.593 36.408", "Si 1.957 5.027 37.280", "Ni -5.850 9.664 39.638", "Ni 0.772 4.328 40.378", "Si -3.753 9.666 38.953", "Si -4.627 11.459 40.707", "Ni -2.979 8.447 42.400", "Ni -4.158 10.685 42.977", "Si -5.241 9.023 41.784", "Si 1.263 3.609 43.587", "Ni -0.414 6.536 39.783", "Ni -1.288 9.063 40.312", "Si 1.915 6.057 39.380", "Si 0.820 8.241 40.812", "Ni 2.352 5.225 42.370", "Ni 1.223 7.537 43.029", "Si 0.093 5.836 41.925", "Si -1.046 8.246 43.651", "Ni -2.561 11.562 39.560", "Ni -3.763 13.650 40.410", "Si -0.419 10.942 39.195", "Si -5.197 5.415 40.743", "Ni -0.001 9.831 42.406", "Ni -1.096 12.224 43.020", "Si -2.188 10.652 41.714", "Si -3.344 12.885 43.525", "Ni 2.859 8.201 39.676", "Ni -2.392 2.760 40.449", "Si -6.367 7.428 39.217", "Si -0.057 2.191 40.882", "Ni -6.030 6.836 42.339", "Ni 0.478 1.401 43.055", "Si 3.214 7.469 41.856", "Si -1.857 2.045 43.597", "Ni -3.057 5.199 39.707", "Ni -4.249 7.641 40.187", "Si -1.110 4.092 39.145", "Si -2.228 6.837 41.078", "Ni -0.745 3.661 42.459", "Ni -1.863 6.015 43.167", "Si -2.953 4.375 41.909", "Si -4.105 6.747 43.602", "Ni -1.834 9.786 37.829", "Ni -5.668 9.813 45.108", "Ni 0.892 4.413 45.793", "Si -3.408 9.185 44.564", "Si -4.549 11.444 46.319", "Ni -3.006 8.345 47.831", "Ni -5.666 9.814 50.556", "Ni 0.881 4.415 51.213", "Ni -4.162 10.653 48.504", "Si -3.399 9.130 50.016", "Si -5.274 9.027 47.295", "Si 1.266 3.625 49.037", "Si -4.556 11.445 51.802", "Ni -3.007 8.349 53.259", "Ni -4.162 10.658 53.937", "Si -5.272 9.029 52.725", "Si 1.272 3.640 54.471", "Ni -0.267 6.721 45.119", "Ni -1.442 9.050 45.807", "Si 1.983 6.031 44.556", "Si 0.830 8.354 46.329", "Ni 2.386 5.260 47.831", "Ni -0.276 6.729 50.556", "Ni -1.428 9.033 51.221", "Ni 1.231 7.562 48.508", "Si 1.994 6.046 50.019", "Si 0.121 5.932 47.300", "Si -1.040 8.246 49.047", "Si 0.832 8.366 51.802", "Ni 2.382 5.269 53.259", "Ni 1.227 7.579 53.937", "Si 0.117 5.949 52.725", "Si -1.038 8.259 54.471", "Ni -2.600 11.379 45.086", "Ni -3.739 13.662 45.744", "Si -0.352 10.687 44.553", "Si -1.482 12.990 46.319", "Ni 0.066 9.877 47.838", "Ni -2.585 11.354 50.558", "Ni -3.735 13.654 51.218", "Ni -1.082 12.190 48.506", "Si -0.318 10.667 50.021", "Si -2.201 10.579 47.289", "Si -3.345 12.873 49.044", "Si -1.476 12.985 51.804", "Ni 0.073 9.888 53.259", "Ni -1.082 12.198 53.937", "Si -2.192 10.569 52.725", "Si -3.347 12.879 54.471", "Ni 2.797 8.251 45.096", "Ni -2.234 2.860 45.786", "Si -6.468 7.596 44.559", "Si 0.053 2.189 46.314", "Ni -6.087 6.808 47.824", "Ni 2.804 8.271 50.560", "Ni -2.194 2.877 51.219", "Ni 0.454 1.406 48.499", "Si -6.481 7.590 50.014", "Si 3.197 7.469 47.284", "Si -1.813 2.083 49.045", "Si 0.065 2.207 51.802", "Ni -6.087 6.809 53.259", "Ni 0.458 1.419 53.937", "Si 3.197 7.489 52.725", "Si -1.807 2.100 54.471", "Ni -3.374 5.196 45.116", "Ni -4.506 7.522 45.777", "Si -1.092 4.478 44.628", "Si -2.248 6.824 46.321", "Ni -0.710 3.711 47.821", "Ni -3.358 5.194 50.558", "Ni -4.508 7.495 51.215", "Ni -1.851 6.022 48.502", "Si -1.090 4.505 50.014", "Si -2.974 4.398 47.290", "Si -4.116 6.712 49.041", "Si -2.248 6.827 51.800", "Ni -0.697 3.729 53.259", "Ni -1.852 6.039 53.937", "Si -2.962 4.410 52.725", "Si -4.117 6.719 54.471"]}, "notes_on_the_results": {"warnings": ["In r²SCAN a site in the second atomic layer of Si is only 0.02 eV over the interface's lowest and gives a shift of −0.25 eV, so the shift hangs on which is taken.", "In r²SCAN a site in the second atomic layer of Si is only 0.06 eV over the interface's lowest and gives a shift of −0.38 eV, so the shift hangs on which is taken.", "In r²SCAN a site about halfway to the interior of Si differs from the like site there by −0.14 eV, so that reference depends on its depth or its neighbours."]}, "run_times": ["r²SCAN relaxation in our DFT code, 38 runs (271 to 272 atoms): 413 to 1,547 s each on 16 vCPUs (AMD EPYC).", "search of the dopant's sites with the learned potential PET-MAD (271 atoms): 1,410 s on 16 vCPUs (Intel Xeon).", "r²SCAN single point in our DFT code, 13 runs (2 to 271 atoms): 3 to 429 s each on 16 vCPUs (AMD EPYC).", "r²SCAN single point in our DFT code, 17 runs (271 to 542 atoms): 396 to 943 s each on 32 vCPUs (AMD EPYC).", "HSE06 single point in our DFT code, 6 runs (271 atoms): 433 to 1,128 s each on 60 vCPUs (AMD EPYC, Intel Xeon).", "HSE06 single point in our DFT code, 6 runs (271 atoms): 363 to 578 s each on 32 vCPUs (AMD EPYC).", "r²SCAN relaxation in our DFT code, 4 runs (542 atoms): 727 to 1,186 s each on 60 vCPUs (AMD EPYC, Intel Xeon).", "r²SCAN band edges of a bulk crystal in our DFT code, 2 runs (2 atoms): 5 s each on 16 vCPUs (AMD EPYC).", "HSE06 band edges of a bulk crystal in our DFT code (2 atoms): 7 s on 16 vCPUs (AMD EPYC)."]}